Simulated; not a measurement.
{"formula": "ZrRh3", "space_group": "Pm-3m", "property": "sound speeds, the Debye temperature, and rough estimates of the thermal conductivity", "method": {"name": "Christoffel's equation for sound, starting from the crystal as relaxed in vdW-DF2", "program": "VASP 6.6.1", "run_in": "vdW-DF2", "by_quantity": ["Debye temperature, longitudinal speed of sound, transverse speed of sound: vdW-DF2, from the elastic constants"], "in_general": "The elastic constants, from strained cells in the ground state's own method, give the speeds and the Debye temperature. Cahill's model gives the conductivity of a glass, and Slack's formula a rough one for the crystal, with no scattering calculated and the anharmonicity guessed from Poisson's ratio. In our test on 51 measured crystals, with r²SCAN's elastic constants, Slack's was typically off by a factor of 2.6, either way. The ground state's own program gives the stresses. Our own scripts fit the elastic constants to them, and apply the published formulas."}, "structure": {"cell": {"a": 4.062}, "sites": [["Zr", "1a", 0, 0, 0], ["Rh", "3c", 0, 0.5, 0.5]], "relaxed_in": "vdW-DF2", "starting_structure": "a measured one from the Crystallography Open Database"}, "values": {"longitudinal_sound_speed_of_a_polycrystal_in_km/s": 5.39, "shear_sound_speed_of_a_polycrystal_in_km/s": 2.97, "Debye_mean_of_the_sound_speeds_in_km/s": 3.29, "highest_sound_speed_in_any_direction_in_km/s": 5.65, "lowest_sound_speed_in_any_direction_in_km/s": 2.52, "acoustic_impedance_of_a_polycrystal_in_MRayl": 53.4, "Debye_temperature_from_the_elastic_constants_in_K": 383, "least_lattice_thermal_conductivity_at_300_K_by_Cahill's_model_in_W/(m_K)": 0.86, "lattice_thermal_conductivity_at_300_K_by_Slack's_formula_in_W/(m_K)": null}, "notes_on_the_results": {"notes": ["Sound, from the elastic constants by VASP's vdW-DF2: in a polycrystal 5.39 km/s lengthwise and 2.97 in shear, from a bulk modulus of 172 GPa, a shear modulus of 87.1 GPa and a density of 9.91 g/cm³. Its acoustic impedance is 53.4 MRayl.", "The three waves' speeds in km/s are 5.08, 3.31 and 3.31 along a. Over all directions they range from 2.52 to 5.65.", "Debye temperature: 383 K, from a mean speed of 3.29 km/s, which is over the single crystal's directions and weights the slowest waves most.", "Cahill's model gives 0.86 W/(m K) at 300 K for the conductivity that its lattice would have as a glass, which is roughly the least that it could have.", "In vdW-DF2 it is a metal, whose electrons carry and scatter heat, so Slack's estimate is left out."]}, "run_times": {"this_calculation": ["The learned potential PET-OMat, finite-difference Hessian to precondition DFT's relaxation, 2 runs (4 atoms): 1 s each on 4 vCPUs (Intel Xeon).", "VASP, vdW-DF2 relaxation in a fixed cell for the elastic constants, 2 runs (4 atoms, 18×18×18 k-mesh, 1 step): 3.6 to 7.5 min each on 16 vCPUs (AMD EPYC).", "Together these used 3.0 vCPU-hours."]}}